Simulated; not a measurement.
{"series": "on α-cristobalite SiO₂(101) with 4.9 single silanols per nm²: SiPh(OMe)₃ binds at O–H and loses L as HL", "what_changes": "which ligand L reacts", "about": "These values are gathered from the members' own records, and the series may have further members that aren't given here. A pair of members is compared in the methods that have both. The methods disagree on it if two put it in opposite orders, each by more than any stated margin, and it's otherwise too close to tell if one is within that margin. Signs are counted likewise. A percentage is null where the mean size is within the margin. Agreement between methods doesn't show that they're right.", "quantities": [{"quantity": "the barrier from the lowest earlier minimum on the surface to the saddle, in eV", "methods_and_checks": ["Plane-wave PAW DFT on slabs in the DFT code, with no zero-point terms. A learned potential proposed the structures, r²SCAN+rVV10 converged them, and any other method is a single point on those. This sort of step missed our check against measurements. Against 4 measured apparent activation energies, of silanes with silica's OH and of water with Al–CH₃, with zero-point terms added, r²SCAN+rVV10 was off by 0.27 eV on average (31% of their mean size), and too low in 2. On the same structures the error was 0.26 eV (30%) in HSE06-D3(BJ), 0.28 eV (33%) in rev-vdW-DF2, 0.48 eV (56%) in RPBE. Of 5 differences over 0.3 eV between those cases, r²SCAN+rVV10 had the right sign in 3, and was off by 0.45 eV (55%) on average. One reference was measured in supercritical CO₂, and one is our slope through two measured rates. No barrier of a metal precursor, or on a nitride, was checked. As a rough test of energies, one molecule's ligand exchanges in r²SCAN+rVV10 released this share of a whole cycle's measured heat, which includes the film's condensation: 72% for Al₂O₃. RPBE has no dispersion term, so can put a state that dispersion binds, as it does a large adsorbed molecule, far too high. The methods' agreement is therefore also counted without it."], "members": [{"member": "OMe", "note": "Its own record lists a doubt.", "r²SCAN+rVV10": 1.13, "HSE06-D3(BJ)": 1.26, "rev-vdW-DF2": 1.11, "RPBE": 1.55, "ωB97M-V": 1.34}, {"member": "Ph", "r²SCAN+rVV10": 1.66, "HSE06-D3(BJ)": 1.79, "rev-vdW-DF2": 1.6, "RPBE": 1.98, "ωB97M-V": 1.91}], "agreement": {"margin": 0.03, "all methods but RPBE": {"on_each_member's_sign": {"agree": 2, "disagree": 0}, "on_each_pair's_order": {"agree": 1, "disagree": 0}}, "all methods": {"on_each_member's_sign": {"agree": 2, "disagree": 0}, "on_each_pair's_order": {"agree": 1, "disagree": 0}}, "HSE06-D3(BJ) against r²SCAN+rVV10": {"on_each_member's_sign": {"agree": 2, "disagree": 0}, "on_each_pair's_order": {"agree": 1, "disagree": 0}, "mean_difference": 0.13, "mean_absolute_difference_as_percent_of_the_mean_size": 9.3, "mean_absolute_difference_in_changes_between_members_as_percent_of_their_mean_size": 0.0}, "rev-vdW-DF2 against r²SCAN+rVV10": {"on_each_member's_sign": {"agree": 2, "disagree": 0}, "on_each_pair's_order": {"agree": 1, "disagree": 0}, "mean_difference": -0.04, "mean_absolute_difference_as_percent_of_the_mean_size": 2.9, "mean_absolute_difference_in_changes_between_members_as_percent_of_their_mean_size": 7.5}, "ωB97M-V against r²SCAN+rVV10": {"on_each_member's_sign": {"agree": 2, "disagree": 0}, "on_each_pair's_order": {"agree": 1, "disagree": 0}, "mean_difference": 0.23, "mean_absolute_difference_as_percent_of_the_mean_size": 16.5, "mean_absolute_difference_in_changes_between_members_as_percent_of_their_mean_size": 7.5}, "RPBE against r²SCAN+rVV10": {"on_each_member's_sign": {"agree": 2, "disagree": 0}, "on_each_pair's_order": {"agree": 1, "disagree": 0}, "mean_difference": 0.37, "mean_absolute_difference_as_percent_of_the_mean_size": 26.5, "mean_absolute_difference_in_changes_between_members_as_percent_of_their_mean_size": 18.9}}}, {"quantity": "the largest rise on the whole way from the reactants to the products, any desorption included, in eV", "methods_and_checks": ["Plane-wave PAW DFT on slabs in the DFT code, with no zero-point terms. A learned potential proposed the structures, r²SCAN+rVV10 converged them, and any other method is a single point on those. This sort of step missed our check against measurements. Against 4 measured apparent activation energies, of silanes with silica's OH and of water with Al–CH₃, with zero-point terms added, r²SCAN+rVV10 was off by 0.27 eV on average (31% of their mean size), and too low in 2. On the same structures the error was 0.26 eV (30%) in HSE06-D3(BJ), 0.28 eV (33%) in rev-vdW-DF2, 0.48 eV (56%) in RPBE. Of 5 differences over 0.3 eV between those cases, r²SCAN+rVV10 had the right sign in 3, and was off by 0.45 eV (55%) on average. One reference was measured in supercritical CO₂, and one is our slope through two measured rates. No barrier of a metal precursor, or on a nitride, was checked. As a rough test of energies, one molecule's ligand exchanges in r²SCAN+rVV10 released this share of a whole cycle's measured heat, which includes the film's condensation: 72% for Al₂O₃. RPBE has no dispersion term, so can put a state that dispersion binds, as it does a large adsorbed molecule, far too high. The methods' agreement is therefore also counted without it."], "members": [{"member": "OMe", "note": "Its own record lists a doubt.", "r²SCAN+rVV10": 1.13, "HSE06-D3(BJ)": 1.26, "rev-vdW-DF2": 1.11, "RPBE": 1.6, "ωB97M-V": 1.34}, {"member": "Ph", "r²SCAN+rVV10": 1.66, "HSE06-D3(BJ)": 1.79, "rev-vdW-DF2": 1.6, "RPBE": 2.08, "ωB97M-V": 1.91}], "agreement": {"margin": 0.03, "all methods but RPBE": {"on_each_member's_sign": {"agree": 2, "disagree": 0}, "on_each_pair's_order": {"agree": 1, "disagree": 0}}, "all methods": {"on_each_member's_sign": {"agree": 2, "disagree": 0}, "on_each_pair's_order": {"agree": 1, "disagree": 0}}, "HSE06-D3(BJ) against r²SCAN+rVV10": {"on_each_member's_sign": {"agree": 2, "disagree": 0}, "on_each_pair's_order": {"agree": 1, "disagree": 0}, "mean_difference": 0.13, "mean_absolute_difference_as_percent_of_the_mean_size": 9.3, "mean_absolute_difference_in_changes_between_members_as_percent_of_their_mean_size": 0.0}, "rev-vdW-DF2 against r²SCAN+rVV10": {"on_each_member's_sign": {"agree": 2, "disagree": 0}, "on_each_pair's_order": {"agree": 1, "disagree": 0}, "mean_difference": -0.04, "mean_absolute_difference_as_percent_of_the_mean_size": 2.9, "mean_absolute_difference_in_changes_between_members_as_percent_of_their_mean_size": 7.5}, "ωB97M-V against r²SCAN+rVV10": {"on_each_member's_sign": {"agree": 2, "disagree": 0}, "on_each_pair's_order": {"agree": 1, "disagree": 0}, "mean_difference": 0.23, "mean_absolute_difference_as_percent_of_the_mean_size": 16.5, "mean_absolute_difference_in_changes_between_members_as_percent_of_their_mean_size": 7.5}, "RPBE against r²SCAN+rVV10": {"on_each_member's_sign": {"agree": 2, "disagree": 0}, "on_each_pair's_order": {"agree": 1, "disagree": 0}, "mean_difference": 0.445, "mean_absolute_difference_as_percent_of_the_mean_size": 31.9, "mean_absolute_difference_in_changes_between_members_as_percent_of_their_mean_size": 9.4}}}, {"quantity": "the saddle's energy from the gas, in eV", "methods_and_checks": ["Plane-wave PAW DFT on slabs in the DFT code, with no zero-point terms. A learned potential proposed the structures, r²SCAN+rVV10 converged them, and any other method is a single point on those. This sort of step missed our check against measurements. Against 4 measured apparent activation energies, of silanes with silica's OH and of water with Al–CH₃, with zero-point terms added, r²SCAN+rVV10 was off by 0.27 eV on average (31% of their mean size), and too low in 2. On the same structures the error was 0.26 eV (30%) in HSE06-D3(BJ), 0.28 eV (33%) in rev-vdW-DF2, 0.48 eV (56%) in RPBE. Of 5 differences over 0.3 eV between those cases, r²SCAN+rVV10 had the right sign in 3, and was off by 0.45 eV (55%) on average. One reference was measured in supercritical CO₂, and one is our slope through two measured rates. No barrier of a metal precursor, or on a nitride, was checked. As a rough test of energies, one molecule's ligand exchanges in r²SCAN+rVV10 released this share of a whole cycle's measured heat, which includes the film's condensation: 72% for Al₂O₃. RPBE has no dispersion term, so can put a state that dispersion binds, as it does a large adsorbed molecule, far too high. The methods' agreement is therefore also counted without it."], "members": [{"member": "OMe", "note": "Its own record lists a doubt.", "r²SCAN+rVV10": -0.04, "HSE06-D3(BJ)": 0.0, "rev-vdW-DF2": 0.04, "RPBE": 1.6, "ωB97M-V": 0.13}, {"member": "Ph", "r²SCAN+rVV10": 0.51, "HSE06-D3(BJ)": 0.6, "rev-vdW-DF2": 0.58, "RPBE": 2.08, "ωB97M-V": 0.74}], "agreement": {"margin": 0.03, "all methods but RPBE": {"on_each_member's_sign": {"agree": 1, "disagree": 1}, "on_each_pair's_order": {"agree": 1, "disagree": 0}}, "all methods": {"on_each_member's_sign": {"agree": 1, "disagree": 1}, "on_each_pair's_order": {"agree": 1, "disagree": 0}}, "HSE06-D3(BJ) against r²SCAN+rVV10": {"on_each_member's_sign": {"agree": 1, "disagree": 0, "too_close_to_tell": 1}, "on_each_pair's_order": {"agree": 1, "disagree": 0}, "mean_difference": 0.065, "mean_absolute_difference_as_percent_of_the_mean_size": 23.6, "mean_absolute_difference_in_changes_between_members_as_percent_of_their_mean_size": 9.1}, "rev-vdW-DF2 against r²SCAN+rVV10": {"on_each_member's_sign": {"agree": 1, "disagree": 1}, "on_each_pair's_order": {"agree": 1, "disagree": 0}, "mean_difference": 0.075, "mean_absolute_difference_as_percent_of_the_mean_size": 27.3, "mean_absolute_difference_in_changes_between_members_as_percent_of_their_mean_size": 1.8}, "ωB97M-V against r²SCAN+rVV10": {"on_each_member's_sign": {"agree": 1, "disagree": 1}, "on_each_pair's_order": {"agree": 1, "disagree": 0}, "mean_difference": 0.2, "mean_absolute_difference_as_percent_of_the_mean_size": 72.7, "mean_absolute_difference_in_changes_between_members_as_percent_of_their_mean_size": 10.9}, "RPBE against r²SCAN+rVV10": {"on_each_member's_sign": {"agree": 1, "disagree": 1}, "on_each_pair's_order": {"agree": 1, "disagree": 0}, "mean_difference": 1.6, "mean_absolute_difference_as_percent_of_the_mean_size": 583.6, "mean_absolute_difference_in_changes_between_members_as_percent_of_their_mean_size": 12.7}}}, {"quantity": "the adsorption energy, in eV", "methods_and_checks": ["Plane-wave PAW DFT on slabs in the DFT code, with no zero-point terms. A learned potential proposed the structures, r²SCAN+rVV10 converged them, and any other method is a single point on those. This sort of step missed our check against measurements. Against 4 measured apparent activation energies, of silanes with silica's OH and of water with Al–CH₃, with zero-point terms added, r²SCAN+rVV10 was off by 0.27 eV on average (31% of their mean size), and too low in 2. On the same structures the error was 0.26 eV (30%) in HSE06-D3(BJ), 0.28 eV (33%) in rev-vdW-DF2, 0.48 eV (56%) in RPBE. Of 5 differences over 0.3 eV between those cases, r²SCAN+rVV10 had the right sign in 3, and was off by 0.45 eV (55%) on average. One reference was measured in supercritical CO₂, and one is our slope through two measured rates. No barrier of a metal precursor, or on a nitride, was checked. As a rough test of energies, one molecule's ligand exchanges in r²SCAN+rVV10 released this share of a whole cycle's measured heat, which includes the film's condensation: 72% for Al₂O₃. RPBE has no dispersion term, so can put a state that dispersion binds, as it does a large adsorbed molecule, far too high. The methods' agreement is therefore also counted without it."], "members": [{"member": "OMe", "note": "Its own record lists a doubt.", "r²SCAN+rVV10": -1.18, "HSE06-D3(BJ)": -1.26, "rev-vdW-DF2": -1.07, "RPBE": 0.05, "ωB97M-V": -1.21}, {"member": "Ph", "r²SCAN+rVV10": -1.15, "HSE06-D3(BJ)": -1.19, "rev-vdW-DF2": -1.02, "RPBE": 0.1, "ωB97M-V": -1.17}], "agreement": {"margin": 0.03, "all methods but RPBE": {"on_each_member's_sign": {"agree": 2, "disagree": 0}, "on_each_pair's_order": {"agree": 0, "disagree": 0, "too_close_to_tell": 1}}, "all methods": {"on_each_member's_sign": {"agree": 0, "disagree": 2}, "on_each_pair's_order": {"agree": 0, "disagree": 0, "too_close_to_tell": 1}}, "HSE06-D3(BJ) against r²SCAN+rVV10": {"on_each_member's_sign": {"agree": 2, "disagree": 0}, "on_each_pair's_order": {"agree": 0, "disagree": 0, "too_close_to_tell": 1}, "mean_difference": -0.06, "mean_absolute_difference_as_percent_of_the_mean_size": 5.2, "mean_absolute_difference_in_changes_between_members_as_percent_of_their_mean_size": 133.3}, "rev-vdW-DF2 against r²SCAN+rVV10": {"on_each_member's_sign": {"agree": 2, "disagree": 0}, "on_each_pair's_order": {"agree": 0, "disagree": 0, "too_close_to_tell": 1}, "mean_difference": 0.12, "mean_absolute_difference_as_percent_of_the_mean_size": 10.3, "mean_absolute_difference_in_changes_between_members_as_percent_of_their_mean_size": 66.7}, "ωB97M-V against r²SCAN+rVV10": {"on_each_member's_sign": {"agree": 2, "disagree": 0}, "on_each_pair's_order": {"agree": 0, "disagree": 0, "too_close_to_tell": 1}, "mean_difference": -0.025, "mean_absolute_difference_as_percent_of_the_mean_size": 2.1, "mean_absolute_difference_in_changes_between_members_as_percent_of_their_mean_size": 33.3}, "RPBE against r²SCAN+rVV10": {"on_each_member's_sign": {"agree": 0, "disagree": 2}, "on_each_pair's_order": {"agree": 0, "disagree": 0, "too_close_to_tell": 1}, "mean_difference": 1.24, "mean_absolute_difference_as_percent_of_the_mean_size": 106.4, "mean_absolute_difference_in_changes_between_members_as_percent_of_their_mean_size": 66.7}}}, {"quantity": "the reaction energy, in eV", "methods_and_checks": ["Plane-wave PAW DFT on slabs in the DFT code, with no zero-point terms. A learned potential proposed the structures, r²SCAN+rVV10 converged them, and any other method is a single point on those. This sort of step missed our check against measurements. Against 4 measured apparent activation energies, of silanes with silica's OH and of water with Al–CH₃, with zero-point terms added, r²SCAN+rVV10 was off by 0.27 eV on average (31% of their mean size), and too low in 2. On the same structures the error was 0.26 eV (30%) in HSE06-D3(BJ), 0.28 eV (33%) in rev-vdW-DF2, 0.48 eV (56%) in RPBE. Of 5 differences over 0.3 eV between those cases, r²SCAN+rVV10 had the right sign in 3, and was off by 0.45 eV (55%) on average. One reference was measured in supercritical CO₂, and one is our slope through two measured rates. No barrier of a metal precursor, or on a nitride, was checked. As a rough test of energies, one molecule's ligand exchanges in r²SCAN+rVV10 released this share of a whole cycle's measured heat, which includes the film's condensation: 72% for Al₂O₃. RPBE has no dispersion term, so can put a state that dispersion binds, as it does a large adsorbed molecule, far too high. The methods' agreement is therefore also counted without it."], "members": [{"member": "OMe", "note": "Its own record lists a doubt.", "r²SCAN+rVV10": -0.91, "HSE06-D3(BJ)": -1.06, "rev-vdW-DF2": -0.84, "RPBE": -0.17, "ωB97M-V": -0.94}, {"member": "Ph", "r²SCAN+rVV10": -2.02, "HSE06-D3(BJ)": -2.03, "rev-vdW-DF2": -1.87, "RPBE": -1.29, "ωB97M-V": -2.02}], "agreement": {"margin": 0.03, "all methods but RPBE": {"on_each_member's_sign": {"agree": 2, "disagree": 0}, "on_each_pair's_order": {"agree": 1, "disagree": 0}}, "all methods": {"on_each_member's_sign": {"agree": 2, "disagree": 0}, "on_each_pair's_order": {"agree": 1, "disagree": 0}}, "HSE06-D3(BJ) against r²SCAN+rVV10": {"on_each_member's_sign": {"agree": 2, "disagree": 0}, "on_each_pair's_order": {"agree": 1, "disagree": 0}, "mean_difference": -0.08, "mean_absolute_difference_as_percent_of_the_mean_size": 5.5, "mean_absolute_difference_in_changes_between_members_as_percent_of_their_mean_size": 12.6}, "rev-vdW-DF2 against r²SCAN+rVV10": {"on_each_member's_sign": {"agree": 2, "disagree": 0}, "on_each_pair's_order": {"agree": 1, "disagree": 0}, "mean_difference": 0.11, "mean_absolute_difference_as_percent_of_the_mean_size": 7.5, "mean_absolute_difference_in_changes_between_members_as_percent_of_their_mean_size": 7.2}, "ωB97M-V against r²SCAN+rVV10": {"on_each_member's_sign": {"agree": 2, "disagree": 0}, "on_each_pair's_order": {"agree": 1, "disagree": 0}, "mean_difference": -0.015, "mean_absolute_difference_as_percent_of_the_mean_size": 1.0, "mean_absolute_difference_in_changes_between_members_as_percent_of_their_mean_size": 2.7}, "RPBE against r²SCAN+rVV10": {"on_each_member's_sign": {"agree": 2, "disagree": 0}, "on_each_pair's_order": {"agree": 1, "disagree": 0}, "mean_difference": 0.735, "mean_absolute_difference_as_percent_of_the_mean_size": 50.2, "mean_absolute_difference_in_changes_between_members_as_percent_of_their_mean_size": 0.9}}}]}